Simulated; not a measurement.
{"formula": "Cd2ZnTe3", "space_group": "Cc", "property": "band gap", "method": {"name": "HSE06, without phonons or spin–orbit coupling, but for the values that name the coupling", "program": "dft", "known_error": "In our tests on 150 semiconductors to which it gave 1 to 4 eV, HSE06 missed the measured gap by 0.3 eV on average, and was up to about 1 eV too narrow in ionic ones."}, "notes": ["The change that spin–orbit coupling makes to the gap is from HSE06 made self-consistent with it.", "In our tests on 16 gaps under 4 eV, HSE06 with the coupling was 0.2 eV narrower than measured on average, and it can be 1 eV narrower in an ionic crystal."], "structure": {"cell": {"a": 7.791, "b": 13.542, "c": 7.771, "beta": 109.16}, "sites": [["Cd", "4a", 0, 0.0845, 0], ["Cd", "4a", 0.0022, 0.2542, 0.4994], ["Zn", "4a", 0.0006, 0.4203, 0.9987], ["Te", "4a", 0.1166, 0.4253, 0.3602], ["Te", "4a", 0.1208, 0.2601, 0.8823], ["Te", "4a", 0.1423, 0.0843, 0.3832]], "relaxed_in": "r²SCAN+rVV10", "starting_structure": "a calculated one from the Alexandria database"}, "values": {"band_gap_eV": 1.76, "gap_type": "direct", "valence_top_at": "Γ", "conduction_bottom_at": "Γ", "least_direct_gap_eV": 1.76, "band_gap_with_spin_orbit_eV": 1.47, "least_direct_gap_with_spin_orbit_eV": 1.47}, "ground_state": {"method": "r²SCAN+rVV10", "program": "dft", "energy_above_hull_meV_per_atom": 4, "band_gap_eV": 1.34, "band_gap_with_spin_orbit_eV": 1.08, "magnetic_order": "none"}, "run_times": {"this_property": ["HSE06 single point, 2 runs (12 atoms): 12 s (12 k-points) and 32 s (36 k-points) on 16 vCPUs.", "HSE06+SOC single point (12 atoms, 12 k-points): 2.8 min on 16 vCPUs (Intel Xeon).", "Together these used 57 vCPU-minutes."]}}